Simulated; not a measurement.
{"formula": "C14H16CoN6O4S2", "space_group": "P-1", "property": "band gap", "method": {"name": "HSE06, without phonons or spin–orbit coupling", "program": "dft", "known_error": "In our tests on 44 magnetic insulators of 3d metals, HSE06 missed the measured gap, mostly an edge of absorption, by 0.7 eV on average, and was usually too wide."}, "notes": ["The least direct gap is taken within one spin.", "HSE06's band edges were sought on its k-mesh, at points where the ground state's bands lie at or near their edges, and where its own levels pointed to a narrower gap. So a place that symmetry doesn't fix is usually taken from those bands, and is only rough.", "Excitations within a partly filled d shell can absorb light far below this gap.", "Coordinates of k are in the reciprocal axes of the conventional cell.", "The remaining notes are on the crystal's structure and ground state.", "r²SCAN+rVV10 can choose the wrong magnetic order, or give one to a crystal that really has none."], "caution": "The crystal's structure or ground state is in some doubt; see the notes after the results.", "values": {"band_gap_eV": 3.68, "gap_type": "indirect", "valence_top_at": "zone-boundary point k = (0.5, 0.5, 0)", "conduction_bottom_at": "zone-boundary point k = (0, 0.5, 0)", "least_direct_gap_eV": 3.71, "least_direct_gap_at": "near k = (−0.02, 0.23, 0.1)"}, "structure": {"cell": {"a": 7.406, "b": 7.944, "c": 8.898, "alpha": 73.88, "beta": 70.25, "gamma": 65.64}, "sites": [["Co", "1a", 0, 0, 0], ["C", "2i", 0.0041, 0.2527, 0.3778], ["C", "2i", 0.0455, 0.1793, 0.2399], ["C", "2i", 0.1537, 0.3167, 0.4021], ["C", "2i", 0.1759, 0.7443, 0.5027], ["C", "2i", 0.2569, 0.8769, 0.6706], ["C", "2i", 0.31, 0.8076, 0.5284], ["C", "2i", 0.4337, 0.7656, 0.0701], ["O", "2i", 0.0521, 0.2401, 0.8587], ["O", "2i", 0.17, 0.3048, 0.5391], ["N", "2i", 0.081, 0.886, 0.7837], ["N", "2i", 0.2728, 0.3818, 0.2689], ["N", "2i", 0.2961, 0.8832, 0.0225], ["H", "2i", 0.0735, 0.2577, 0.7409], ["H", "2i", 0.1628, 0.2679, 0.8709], ["H", "2i", 0.188, 0.1657, 0.1469], ["H", "2i", 0.2096, 0.6923, 0.3923], ["H", "2i", 0.2473, 0.4122, 0.1578], ["H", "2i", 0.3566, 0.9277, 0.6966], ["H", "2i", 0.3805, 0.4232, 0.2782], ["H", "2i", 0.4549, 0.8015, 0.4408], ["S", "2i", 0.3769, 0.4019, 0.8642]], "relaxed_in": "r²SCAN+rVV10", "starting_structure": "a measured one from the Crystallography Open Database"}, "ground_state": {"method": "r²SCAN+rVV10", "program": "dft", "energy_above_hull_meV_per_atom": 189, "band_gap_eV": 1.66, "magnetic_order": "ferromagnetic", "kind_of_order_is_decided_in_this_method": false}, "notes_on_the_results": {"notes": ["Both edges belong to the minority spin.", "The remaining notes are on the crystal's structure and ground state.", "The magnetic order is undecided, since the lowest states are too close to rank with confidence. The spins lie 7.4 Å or more apart and hardly couple, so they would be paramagnetic at all but the lowest temperatures."]}, "run_times": {"this_property": ["HSE06 single point with band energies (43 atoms, 18 k-points, bands at 7 k-points, spin-polarised): 2.3 min on 16 vCPUs (Intel Xeon)."]}}